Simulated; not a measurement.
{"formula": "Sr3Ni6Sb4As2", "space_group": "Immm", "property": "orbital make-up of the electronic states", "method": {"name": "r²SCAN, with Löwdin's projections of the states", "program": "our DFT code", "known_error": "In our tests on 61 crystals, our DFT code and VASP agreed within 0.05 eV on a centre and 1 point on a share nine times in ten, but another choice of orbitals often changes a share by 10 to 60% of itself, and typically moves a centre by 0.1 eV, or by 0.3 for an early metal's d and 0.7 for a metal's p."}, "notes": ["Our DFT code projects the states on free atoms' orbitals, made orthogonal by Löwdin's method, and our own script averages over energy, so counts and shares are approximate.", "A shell's centre is the mean energy of the middle 80% of its filled states, over all its element's atoms, and its marks are the means around their 10% and 90% points. Its count includes its share of the bonds, so a formally empty shell has one too.", "Energies are from the Fermi level, and states are counted down to −12 eV, or −17 for Sb 5s, Sb 5p, As 4s and As 4p. A shell may have gaps between its marks, so its centre is a mean and needn't be a level. Weight in a distant band can pull a mark far out, and the centre too.", "Densities of states are of both spins, and are converged to about 5%, except beside narrow peaks and in dips. Those at the Fermi level are averaged over about 0.1 eV, so beside a steep edge they take in its tail.", "The rest of the states lies in shells that aren't named, such as most elements' outer s, or in no orbital, as between the atoms. Most metals' empty p shells aren't projected on, so their neighbours' counts and shares take in part of that weight.", "The empty d shell of Sr is projected on for the shares, and not for the counts.", "The d shell of Sr is wide enough to take in part of the neighbours' states, so its weight at the Fermi level can be too high.", "These states are calculated without spin–orbit coupling, which would split Sb 5p."], "structure": {"cell": {"a": 4.302, "b": 10.693, "c": 13.044}, "sites": [["Sr", "2a", 0, 0, 0], ["Sr", "4i", 0, 0, 0.3388], ["Ni", "4h", 0, 0.2336, 0.5], ["Ni", "8l", 0, 0.2592, 0.1488], ["Sb", "8l", 0, 0.3555, 0.3292], ["As", "4g", 0, 0.3692, 0]], "relaxed_in": "r²SCAN", "starting_structure": "a calculated one, made by putting other elements into a structure from the Materials Project or the Crystallography Open Database and relaxing it with the learned potential PET-OMat"}, "values": {"filled_shells": {"Ni 3d": {"electrons_per_atom": 9.0, "centre_eV": -1.9, "lower_mark_eV": -3.5, "upper_mark_eV": -0.8}, "Sb 5s": {"electrons_per_atom": 1.7, "centre_eV": -10.08, "lower_mark_eV": -11.2, "upper_mark_eV": -5.6}, "Sb 5p": {"electrons_per_atom": 3.9, "centre_eV": -3.61, "lower_mark_eV": -5.6, "upper_mark_eV": -1.0}, "As 4s": {"electrons_per_atom": 1.7, "centre_eV": -11.92, "lower_mark_eV": -12.8, "upper_mark_eV": -7.3}, "As 4p": {"electrons_per_atom": 4.0, "centre_eV": -4.18, "lower_mark_eV": -5.7, "upper_mark_eV": -1.4}}, "states_at_the_fermi_level_per_eV_per_atom": 0.51, "mean_states_per_eV_per_atom_in_ranges_from_the_fermi_level": {"−1.5 to 0 eV": 0.9, "−0.3 to 0 eV": 0.61, "0 to 0.3 eV": 0.45, "0 to 1.5 eV": 0.4}, "shares_at_the_fermi_level_percent": {"Ni 3d": 52, "Sb 5p": 18, "Sr 4d": 13, "As 4p": 8, "Sb 5s": 2, "As 4s": 1, "the rest": 6}, "states_at_the_fermi_level_per_eV_per_atom_of_its_element": {"Sr 4d": 0.33, "Ni 3d": 0.66, "Sb 5s": 0.042, "Sb 5p": 0.34, "As 4s": 0.028, "As 4p": 0.32}}, "ground_state": {"method": "r²SCAN", "program": "our DFT code", "energy_above_hull_meV_per_atom": 25, "magnetic_order": "none"}, "notes_on_the_results": {"notes": ["Within 1.5 eV of the Fermi level the density of states, per eV and atom and averaged over about 0.1 eV, is highest (1.88) at the lower end of that range. Within 1.5 eV of the Fermi level it is lowest (0.31) at the upper end of that range."]}, "run_times": {"this_property": ["Our DFT code, r²SCAN single point with density of states, 2 runs (15 atoms, 9×9×9 k-mesh, 17×17×17 k-mesh for the density of states): 2.5 to 2.9 min each on 16 vCPUs (AMD EPYC).", "Of these, the runs added for the analysis of the shells (methods run: r²SCAN) used 46 vCPU-minutes.", "Of these, the runs added for the analysis of the Fermi level (methods run: r²SCAN) used 39 vCPU-minutes.", "A calculation may also rest on runs that weren't added for it."]}}